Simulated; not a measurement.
{"formula": "WMo3", "space_group": "Fm-3m", "property": "surface energy and work function", "of": {"face": "(1 1 0)", "termination": "WMo3, with WMo3 at 2.23 Å beneath it as cut"}, "method": {"name": "r²SCAN on a slab", "program": "dft", "known_error": "In our r²SCAN tests, work functions were 0.2 eV too low on average and up to 0.7 (37 faces of 16 crystals), and five elements' mean surface energies within 21% of measurement; compounds' are untested."}, "notes": ["The surface stress is rough: in our test on one face of a metal, it went from 0.8 to 1.9 N/m with the mesh and the thickness.", "The cut breaks 28.4 Mo–Mo (2.73 to 3.16 Å) and 28.4 W–Mo (2.73 to 3.16 Å) bonds per nm², for the two new faces together.", "The slab is bare and stoichiometric. A learned potential (PET-OMat) chose its cut and starting positions, from which r²SCAN relaxed it. A reconstruction may have been missed, and no other thickness was tried.", "The values leave out spin–orbit coupling."], "values": {"surface_energy_J_per_m2": 3.15, "work_function_eV": 4.63, "tensile_surface_stress_averaged_over_directions_N_per_m": 3.5, "outer_atoms_move_out_from_slab_middle_A": {"W": -0.11, "Mo": -0.08}}, "structure": {"cell": {"a": 6.311}, "sites": [["W", "4a", 0, 0, 0], ["Mo", "4b", 0.5, 0.5, 0.5], ["Mo", "8c", 0.25, 0.25, 0.25]], "relaxed_in": "r²SCAN", "starting_structure": "a calculated one from the Open Quantum Materials Database", "slab": {"atoms": 28, "thickness_A": 15.6, "surface_cell": {"a": 4.46, "b": 6.31, "gamma": 90.0}}}, "ground_state": {"method": "r²SCAN", "program": "dft", "energy_above_hull_meV_per_atom": 1, "magnetic_order": "none"}, "run_times": {"this_property": ["The learned potential PET-OMat, first guess at the structure, which DFT may not use (4 atoms): 7 s on 4 vCPUs (AMD EPYC).", "The learned potential PET-OMat, screening and relaxations of candidate slabs, 3 runs (at most 112 atoms): from 24 s (1 face) to 89 s (8 faces) on 16 vCPUs (AMD EPYC), summing to 2.4 min.", "r²SCAN relaxation in a fixed cell, 5 runs (cell with vacuum): from 85 s (16 atoms, 81 k-points, 5 steps) to 8.6 min (40 atoms, 45 k-points, 5 steps) on 16 vCPUs, summing to 20 min.", "r²SCAN single point, 7 runs: from 18 s (16 atoms, 169 k-points, cell with vacuum) to 2.6 min (40 atoms, 91 k-points, cell with vacuum) on 16 vCPUs, summing to 8.5 min.", "r²SCAN single point, 3 runs (4 atoms): from 56 s (3,042 k-points) to 1.8 min (3,510 k-points) on 4 vCPUs, summing to 3.8 min.", "Together these used 8.6 vCPU-hours.", "These runs were for 5 cuts of its faces together."]}}